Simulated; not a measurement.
{"formula": "Fe2Ni5Pd2", "space_group": "C2/m", "property": "magnetic ground state among collinear orders", "method": {"name": "r²SCAN", "program": "dft", "known_error": "On metals of V to Ni other than oxides and halides in our tests, it told rightly whether a magnet has a net moment or is an antiferromagnet in 82 of 96, made strong magnets' net moments 14% too large on average, and gave moments to 13 of 22 that have no magnetic order. Its competing phases and elements may have used any of our builds. Put on one zero, their energies agreed within 0.13 meV per atom in nine of ten, but about one magnetic run in fifty ended in another state."}, "notes": ["The moments are spins alone, and a site's is that within a sphere whose radius is about 0.4 of its atom's shortest bond.", "A label such as Ni1 counts that element's sites, in the structure's order.", "Moments that are too large can reverse the polarisation's sign, as they do in iron.", "r²SCAN puts the magnetic metals Cr, Fe and Co too low in energy beside many of their compounds, so one that has been made can seem unstable, most of all where that element is among its competing phases.", "In our tests r²SCAN made most magnetic metals' net moments too large, a few by over half. A weak moment can be several times too large, and even a large one may not be real."], "caution": "Some of these results are doubtful; see the notes after them.", "structure": {"cell": {"a": 10.915, "b": 3.574, "c": 5.793, "beta": 108.42}, "sites": [["Fe", "4i", 0.4384, 0, 0.681], ["Ni", "2a", 0, 0, 0], ["Ni", "4i", 0.2157, 0, 0.327], ["Ni", "4i", 0.3341, 0, 0.9916], ["Pd", "4i", 0.1135, 0, 0.6725]], "relaxed_in": "r²SCAN", "starting_structure": "a calculated one from the Alexandria database"}, "values": {"magnetic_order": "ferromagnetic", "kind_of_order_is_decided_in_this_method": true, "net_moment_μB_per_formula_unit": 10.42, "magnetisation_T": 1.13, "site_moments_μB": {"Fe": 3.21, "Ni1": 0.81, "Ni2": 0.81, "Ni3": 0.82, "Pd": 0.28}, "spin_polarisation_at_fermi_level_percent": -61, "list_of_orders": [{"order": "parallel spins", "energy_meV_per_magnetic_atom": 0}, {"order": "spins opposed in all of the Fe–Fe pairs at 2.83 Å, none at 3.51 Å, none at 3.58 Å and all at 4.36 Å", "energy_meV_per_magnetic_atom": 60}, {"order": "spins opposed in all of the Fe–Fe pairs at 2.83 Å, none at 3.51 Å, none at 3.58 Å and none at 4.36 Å", "energy_meV_per_magnetic_atom": 60}, {"order": "spins opposed in none of the Fe–Fe pairs at 2.83 Å, none at 3.51 Å, half at 3.58 Å and 1/4 at 4.36 Å", "energy_meV_per_magnetic_atom": 60}]}, "ground_state": {"method": "r²SCAN", "program": "dft", "energy_above_hull_meV_per_atom": 69}, "notes_on_the_results": {"notes": ["By their coarse meshes of k-points, the list's energies can be several meV off.", "The polarisation is averaged over about 0.1 eV, and is negative since it favours the minority spin.", "This is the lowest state found from 15 collinear starts. The list's distances and energies, per Fe or Ni atom, are from rougher runs with fewer k-points, on the structure relaxed from parallel spins. With the two compared states relaxed and with the full k-points, the best other state lies 55 meV per Fe or Ni atom higher. The list leaves out further states, from +68 up."]}}